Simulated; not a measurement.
{"subject": "Segregation of P in place of Al to the Σ3 (112)[1-10] symmetric tilt boundary of RhAl (CsCl type)", "series": ["Guests in place of Al at the Σ3 (112)[1-10] symmetric tilt boundary of RhAl (CsCl type), in which the guest changes", "P in place of Al at the grain boundaries of RhAl (CsCl type), in which the boundary changes"], "method": "Plane-wave PAW r²SCAN, at a cutoff of 450 eV, with no spin–orbit coupling, zero-point energy or entropy. The periodic cell has 192 sites and one guest for every 0.87 nm² of the boundary, 9.9 Å from its images. Its size is fixed, and its second boundary, whose atoms are held, is 14.8 Å away. The learned potential PET-MAD proposed forms at the boundary from 30 starts. r²SCAN relaxed 3 of those forms, mostly the likeliest to be lowest. The perfect crystal, in a cell of 128 sites, was searched likewise. Throughout, the perfect crystal included, the guest replaces one Al atom. It may prefer another sort of site, which isn't compared here. A guest beside a vacancy wasn't tried, and a large one may lie lower there. Relaxations ran to 0.015 eV/Å, looser than the program's default, on 4 k-points with a Gaussian smearing of 0.25 eV. Each energy is a single point on 22 k-points, at a smearing of 0.15 eV, with a search for lower electronic states, extrapolated to no smearing. In those the program solves a few k-points and interpolates to the rest, which isn't its default, and the search's trials take a coarser mesh. The other cells' meshes are about as dense. The other methods are such single points on r²SCAN's lowest structures, scaled to their own volume of RhAl: PBEsol (360 eV, lengths × 0.9977) and RPBE (360 eV, lengths × 1.0142). Neighbours are an element's atoms up to 1.25 times as far as its nearest. A segregation energy is a form's energy less that of the guest's lowest form in the perfect crystal, so a negative one means that the boundary binds it. Whether the guest would dissolve or precipitate isn't tested.", "known_errors": "In our tests on 6 cases in conducting compounds, twice the area moved the lowest segregation energy by 0.03 eV on average (3% of the mean size, and at most 0.05 eV), and the change in the work of separation by 0.02 eV on average (2% of the mean size, and at most 0.03 eV). Harder searches on other potentials found a form over 0.05 eV lower, in the bulk or at the boundary, in 1 of 20 random cases, and on the faces in 1 of 20. The wider cells were of NiAl, RuAl and TiN, the searches were in those, ZrN and TaN, and neither had a silicide or an antisite.", "lab_check": "Too few measurements could be compared to pass or fail our segregation energies in conducting compounds. Against the only one, a loosely measured free energy in NiAl, r²SCAN bound the guest too strongly, by 438% of the measured size.", "clean_boundary": {"method": "r²SCAN", "crystal": "CsCl type", "sigma": 3, "disorientation_deg": 60.0, "energy_J_m2": 0.646, "excess_volume_A": 0.18, "work_of_separation_J_m2": 3.93, "roomiest_hole_radius_A": 1.9, "roomiest_hole_radius_in_the_bulk_A": 1.67, "repeat_in_coincidence_cells": 1, "found_by": "A search of 1,212 trials on interatomic potentials, ranked by the learned PET-MAD, varied the grains' slide, the boundary's number of atoms and its repeat, at the crystal's composition. r²SCAN relaxed the lowest candidates, and this is the lowest of those that ended soundly, or the simplest that ties with it."}, "in_the_perfect_crystal": [{"form": "in place of Al", "r²SCAN": {"site_without_the_guest": {"neighbours": "8 Rh at a mean 2.58 Å and 6 Al at a mean 2.98 Å", "Voronoi_volume_A3": 13.2}, "guest_to_neighbours_A": {"Rh": [2.51, 2.51, 2.51, 2.51, 2.51, 2.51, 2.51, 2.51], "Al": [3.03, 3.03, 3.03, 3.03, 3.04, 3.04]}, "guest_Voronoi_volume_A3": 12.5, "largest_move_of_the_host_A": 0.07, "guest_Bader_charge_e": -0.18}}], "at_the_boundary": [{"form": "in place of Al, 1.3 Å from the plane", "such_places_per_nm2": 9.2, "r²SCAN": {"site_without_the_guest": {"neighbours": "7 Rh at a mean 2.59 Å and 6 Al at a mean 2.93 Å", "Voronoi_volume_A3": 13.7}, "guest_to_neighbours_A": {"Rh": [2.4, 2.48, 2.51, 2.51, 2.54, 2.55, 2.55], "Al": [2.67, 2.94, 2.94, 3.04, 3.16, 3.17]}, "guest_Voronoi_volume_A3": 12.9, "largest_move_of_the_host_A": 0.14, "guest_Bader_charge_e": -0.31, "segregation_energy_eV": -0.95}}, {"form": "in place of Al, on the plane (the roomiest site)", "such_places_per_nm2": 4.6, "r²SCAN": {"site_without_the_guest": {"neighbours": "8 Rh at a mean 2.64 Å and 6 Al at a mean 3.03 Å", "Voronoi_volume_A3": 14.2}, "guest_to_neighbours_A": {"Rh": [2.46, 2.49, 2.59, 2.59, 2.59, 2.6, 2.62, 2.62], "Al": [3.07, 3.07, 3.1, 3.11, 3.11, 3.11]}, "guest_Voronoi_volume_A3": 13.6, "largest_move_of_the_host_A": 0.14, "guest_Bader_charge_e": -0.24, "segregation_energy_eV": -0.58}}, {"form": "in place of Al, 2.5 Å from the plane (the tightest site)", "such_places_per_nm2": 9.2, "r²SCAN": {"site_without_the_guest": {"neighbours": "8 Rh at a mean 2.59 Å and 6 Al at a mean 2.98 Å", "Voronoi_volume_A3": 13.3}, "guest_to_neighbours_A": {"Rh": [2.35, 2.35, 2.42, 2.51, 2.62, 2.62, 2.62, 2.63], "Al": [2.96, 2.96, 3.05, 3.1, 3.1, 3.11]}, "guest_Voronoi_volume_A3": 12.5, "largest_move_of_the_host_A": 0.18, "guest_Bader_charge_e": -0.11, "segregation_energy_eV": -0.55}}], "lowest_form": {"segregation_energy_eV": {"r²SCAN": -0.95, "PBEsol": -0.86, "RPBE": -0.86}, "agreement": "The methods agree on the sign. In r²SCAN, PBEsol and RPBE the boundary binds the guest. They span 0.09 eV, or 9% of the largest."}, "cohesion": {"method": "The cell is parted at the weakest cut that was found for the clean boundary (others may be as weak) by 13 Å of vacuum, with a dipole correction, and relaxed. The change in the work of separation is the guest's energy on the faces less that in its lowest form at the boundary (Rice and Wang's measure), so a positive one strengthens it and a negative one embrittles it. This is ideal brittle parting, with no plasticity, and it matters only as far as the guest gathers there. r²SCAN relaxed 2 of the potential's forms on the faces.", "lab_check": "Too few measurements could be compared to pass or fail our changes to cohesion in conducting compounds. r²SCAN had the right sign for 0 of 2 guests that mechanical tests find to strengthen NiAl's boundaries, or for 2 of 2 with the guest left where the cut finds it. No other compound was checked.", "with_the_guest_in_its_lowest_form_on_or_just_under_either_face": {"form": "in place of Al, in the outermost plane of a face that ends in Al and Rh", "r²SCAN": {"site_without_the_guest": {"neighbours": "5 Rh at a mean 2.55 Å and 3 Al at a mean 2.92 Å"}, "guest_to_neighbours_A": {"Rh": [2.41, 2.41, 2.42, 2.44, 2.51], "Al": [2.87, 2.95, 2.95]}, "largest_move_of_the_host_A": 0.11, "guest_Bader_charge_e": -0.25, "change_in_work_function_eV": 0.09, "segregation_energy_eV": -2.67}, "change_in_work_of_separation_eV_per_guest": {"r²SCAN": -1.73, "PBEsol": -1.51, "RPBE": -1.56}, "at_this_coverage": {"r²SCAN": {"J_m2": -0.32, "percent_of_the_clean_work": -8.1}}, "agreement": "The methods agree on the sign. In r²SCAN, PBEsol and RPBE it lowers the work of separation of the boundary. They span 0.22 eV, or 13% of the largest."}, "with_the_guest_left_where_that_cut_finds_it": "the same form"}, "structure": {"about": "The lowest form at the boundary, relaxed in r²SCAN, in Å, from the guest outwards. The boundary is normal to z.", "cell": [[8.425, 5.159, 0.0], [-8.425, 5.159, 0.0], [0.0, 0.0, 29.547]], "atoms": "P 0.00 0.00 0.00; Rh 0.00 -2.40 -0.04; Rh 0.00 -0.72 -2.37; Rh 2.06 0.91 -1.12; Rh -2.06 0.91 -1.12; Rh -2.04 -0.75 1.32; Rh 2.05 -0.75 1.32; Rh 0.00 2.55 -0.01; Al 0.00 0.15 2.67; Al -2.15 -1.65 -1.15; Al 2.15 -1.65 -1.15; Al 0.00 1.86 -2.41; Al -2.14 1.85 1.41; Al 2.15 1.85 1.41; Rh 0.00 -2.44 2.74; Rh 0.00 2.72 2.76; Al 0.00 -3.33 -2.36; Al 2.11 0.12 -3.58; Al -2.11 0.12 -3.58; Al -2.10 -3.33 1.36; Al 2.10 -3.33 1.36; Al -4.21 0.07 0.02; Al 4.21 0.07 0.02; Al 2.09 3.53 -1.10; Al -2.09 3.53 -1.10; Rh -2.11 0.98 3.87; Rh 2.11 0.98 3.87; Al -2.10 -1.57 3.84; Al 2.10 -1.57 3.84; Rh 2.10 -2.46 -3.59; Rh -2.11 -2.46 -3.59; Rh -4.22 -2.49 -0.02; Rh 0.00 0.98 -4.81; Rh 4.23 -2.49 -0.02; Rh 4.21 -0.74 -2.41; Rh -4.22 -0.74 -2.41; Rh 2.11 2.69 -3.58; Rh -2.11 2.69 -3.58; Al -4.21 0.12 2.70; Al 4.21 0.12 2.70; Rh 0.00 4.41 -2.40; Al 0.00 -1.60 -4.80; Al 0.00 -5.13 0.04; Al 4.20 1.82 -2.36; Al -4.20 1.82 -2.36; Rh 0.00 -0.70 5.13; Al 0.00 1.87 5.09; Rh -4.19 -2.43 2.74; Rh 4.20 -2.44 2.74; Al 2.11 3.58 3.85; Al -2.11 3.58 3.85; Al 0.00 -5.04 2.71; Al 0.00 3.56 -4.81; Al 0.00 -3.29 5.09; Rh 0.00 -4.17 -4.81; Rh 2.10 -0.73 -6.02; Rh -2.11 -0.73 -6.02; Rh 4.21 0.99 -4.81; Rh -4.22 0.99 -4.81; Rh -6.30 -0.75 1.36; Rh 6.31 -0.75 1.36; Rh 6.33 0.95 -1.14; Rh -6.33 0.95 -1.14; Al 4.21 -1.60 -4.81; Al -4.21 -1.60 -4.81; Al 2.10 1.85 -6.02; Al -2.11 1.85 -6.02; Al 2.10 0.16 6.31; Al -2.11 0.16 6.31; Rh 4.21 -0.70 5.14; Rh -4.21 -0.70 5.14; Rh 0.00 4.46 5.15; Al 4.21 1.87 5.09; Al -4.21 1.87 5.09; Rh 2.10 -2.43 6.32; Rh -2.11 -2.43 6.32; Al 2.10 -3.31 -6.02; Al -2.11 -3.31 -6.02; Rh 2.11 2.73 6.32; Rh -2.11 2.73 6.32; Al 0.00 0.14 -7.24; Al 6.32 0.12 -3.58; Al -6.32 0.12 -3.58; Rh 6.32 0.99 3.87; Rh -6.32 0.99 3.87; Rh 0.00 1.02 7.54; Rh 0.00 -2.45 -7.23; Al 0.00 -1.56 7.54; Rh 0.00 2.71 -7.23; Al 0.00 3.59 7.54; Al 4.21 0.14 -7.23; Al -4.22 0.14 -7.23; Rh 0.00 -4.14 7.54; Rh 4.21 1.02 7.54; Rh -4.22 1.02 7.54; Rh 4.21 -2.45 -7.23; Rh -4.22 -2.45 -7.23; Rh 6.31 -0.73 -6.02; Rh -6.32 -0.73 -6.02; Rh 2.10 1.00 -8.45; Rh -2.11 1.00 -8.45; Al 4.21 -1.57 7.54; Al -4.21 -1.57 7.54; Al 0.00 -5.02 -7.23; Al 2.10 -1.58 -8.46; Al -2.11 -1.58 -8.46; Al 6.32 0.16 6.31; Al -6.32 0.16 6.31; Rh 2.10 -0.70 8.75; Rh -2.11 -0.70 8.75; Al 2.10 1.88 8.75; Al -2.11 1.88 8.75; Al 2.10 3.58 -8.46; Al -2.11 3.58 -8.46; Al 2.10 -3.28 8.75; Al -2.11 -3.28 8.75; Rh -0.01 -0.71 -9.63; Al -0.01 1.87 -9.68; Al 0.00 0.16 9.96; Al -0.01 -3.29 -9.68; Rh 0.00 -2.42 9.96; Rh 0.00 2.73 9.96; Rh 4.21 -0.71 -9.63; Rh -4.22 -0.71 -9.63; Rh 6.31 1.00 -8.45; Rh -6.32 1.00 -8.45; Rh -0.01 4.45 -9.63; Al 4.21 1.87 -9.68; Al -4.22 1.87 -9.68; Rh 6.31 -0.70 8.75; Al 4.21 0.16 9.96; Rh -6.32 -0.70 8.75; Al -4.22 0.16 9.96; Rh 4.21 -2.42 9.96; Rh -4.22 -2.42 9.96; Al 2.10 0.16 -10.93; Al -2.11 0.16 -10.93; Al 0.00 -5.00 9.96; Rh 2.10 -2.41 -10.90; Rh -2.11 -2.41 -10.90; Rh 2.10 1.02 11.18; Rh -2.11 1.02 11.18; Rh 2.10 2.75 -10.90; Rh -2.11 2.75 -10.90; Al 2.10 -1.56 11.19; Al -2.11 -1.56 11.19; Al 2.10 3.60 11.19; Al -2.11 3.60 11.19; Rh -0.01 1.03 -12.03; Al -0.01 -1.53 -12.07; Rh -0.01 -0.70 12.36; Al -0.01 1.89 12.41; Al -0.01 3.63 -12.07; Al 6.31 0.16 -10.93; Al -6.33 0.16 -10.93; Rh -0.01 -4.13 -12.03; Rh 4.20 1.03 -12.03; Rh -4.22 1.03 -12.03; Al -0.01 -3.27 12.41; Al 4.20 -1.53 -12.07; Al -4.22 -1.53 -12.07; Rh 6.31 1.02 11.18; Rh -6.32 1.02 11.18; Rh 4.21 -0.70 12.36; Rh -4.22 -0.70 12.36; Rh -0.01 4.46 12.36; Al 4.21 1.89 12.41; Al -4.22 1.89 12.41; Rh 2.10 -0.67 -13.41; Rh -2.11 -0.67 -13.41; Al 2.10 1.91 -13.41; Al -2.11 1.91 -13.41; Al 2.10 0.17 13.66; Al -2.11 0.17 13.66; Al 2.10 -3.25 -13.41; Al -2.11 -3.25 -13.41; Rh 2.10 -2.40 13.63; Rh -2.11 -2.40 13.63; Rh 2.10 2.76 13.63; Rh -2.11 2.76 13.63; Rh -0.01 1.03 14.76; Al -0.01 -1.53 -14.75; Rh 6.31 -0.67 -13.41; Rh -6.33 -0.67 -13.41; Al 6.31 0.17 13.66; Al -6.33 0.17 13.66; Al -0.01 3.63 -14.75; Rh -0.01 -4.13 14.76; Rh 4.20 1.03 14.76; Rh -4.22 1.03 14.76; Al 4.20 -1.53 -14.75; Al -4.22 -1.53 -14.75"}, "run_times": ["relaxations with the learned potential PET-MAD, which propose the guest's sites, 3 runs (128 to 192 atoms): 41 to 123 s each on 16 vCPUs (AMD EPYC).", "r²SCAN relaxation, 7 runs (128 to 192 atoms): 104 to 377 s each on 8 vCPUs (AMD EPYC).", "r²SCAN single point, with a search for lower electronic states, in the DFT code (128 atoms): 32 s on one H100.", "r²SCAN single point, with a search for lower electronic states, in the DFT code, 4 runs (128 to 192 atoms): 335 to 1,785 s each on 16 vCPUs (AMD EPYC, Intel Xeon).", "PBEsol stresses of the perfect crystal, for its lattice, in the DFT code (2 atoms): 10 s on 16 vCPUs (AMD EPYC).", "PBEsol single point, with a search for lower electronic states, in the DFT code (128 atoms): 61 s on 16 vCPUs (AMD EPYC).", "PBEsol single point, with a search for lower electronic states, in the DFT code, 3 runs (128 to 192 atoms): 21 to 28 s each on one H100.", "RPBE stresses of the perfect crystal, for its lattice, in the DFT code (2 atoms): 8 s on 16 vCPUs (AMD EPYC).", "RPBE single point, with a search for lower electronic states, in the DFT code (128 atoms): 134 s on 16 vCPUs (AMD EPYC).", "RPBE single point, with a search for lower electronic states, in the DFT code, 4 runs (128 to 192 atoms): 17 to 29 s each on one H200.", "r²SCAN single point, with a search for lower electronic states, in the DFT code, 3 runs (192 atoms): 46 to 66 s each on one H200.", "PBEsol single point, with a search for lower electronic states, in the DFT code, 2 runs (192 atoms): 20 to 28 s each on one H200.", "r²SCAN relaxation (192 atoms): 16 s on one H100.", "r²SCAN relaxation, 3 runs (192 atoms): 14 to 15 s each on one H200.", "RPBE single point, with a search for lower electronic states, in the DFT code (192 atoms): 38 s on one H100."]}